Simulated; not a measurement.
{"formula": "C10H14N2O5", "space_group": "P1", "property": "spin–orbit splittings at the band edges", "method": {"name": "r²SCAN with spin–orbit coupling", "program": "dft", "known_error": "In our tests on 11 semiconductors with no atom heavier than tellurium, r²SCAN's split-off energies were typically 5% under the measured ones (in Carrier and Wei, arXiv:cond-mat/0403409), while its gaps are usually too narrow, and its spin splittings have had only one test against measurement (Sakano et al., arXiv:1205.3005)."}, "notes": ["The bands, and so the gap, were made self-consistent with spin–orbit coupling, with no atom moved.", "Coordinates of k are in the reciprocal axes of the conventional cell.", "The remaining notes are on the crystal's structure and ground state.", "In a crystal of molecules, the gap in r²SCAN+rVV10 was typically 35 to 45% narrower than by G₀W₀ in our tests."], "structure": {"cell": {"a": 5.708, "b": 9.643, "c": 10.397, "alpha": 107, "beta": 100.12, "gamma": 99.74}, "sites": [["C", "1a", 0, 0, 0], ["C", "1a", 0.0013, 0.1338, 0.227], ["C", "1a", 0.0313, 0.9668, 0.7621], ["C", "1a", 0.0809, 0.474, 0.1052], ["C", "1a", 0.1872, 0.0897, 0.3198], ["C", "1a", 0.1998, 0.5959, 0.8623], ["C", "1a", 0.2131, 0.6376, 0.1838], ["C", "1a", 0.2303, 0.4197, 0.0002], ["C", "1a", 0.2731, 0.7494, 0.4364], ["C", "1a", 0.3502, 0.563, 0.98], ["C", "1a", 0.5052, 0.2349, 0.7224], ["C", "1a", 0.5263, 0.588, 0.3491], ["C", "1a", 0.5717, 0.6807, 0.5941], ["C", "1a", 0.6418, 0.5923, 0.476], ["C", "1a", 0.6799, 0.1379, 0.7352], ["C", "1a", 0.7535, 0.1071, 0.8531], ["C", "1a", 0.7537, 0.0215, 0.1693], ["C", "1a", 0.7787, 0.075, 0.6191], ["C", "1a", 0.7932, 0.9113, 0.041], ["C", "1a", 0.8351, 0.5099, 0.4991], ["H", "1a", 0.0713, 0.4078, 0.1737], ["H", "1a", 0.0873, 0.7111, 0.1951], ["H", "1a", 0.1115, 0.3414, 0.9025], ["H", "1a", 0.1165, 0.0824, 0.4093], ["H", "1a", 0.1527, 0.9468, 0.9904], ["H", "1a", 0.214, 0.9794, 0.2657], ["H", "1a", 0.2047, 0.5121, 0.7651], ["H", "1a", 0.2844, 0.7055, 0.8604], ["H", "1a", 0.3343, 0.8168, 0.6466], ["H", "1a", 0.3409, 0.2743, 0.0775], ["H", "1a", 0.3589, 0.1825, 0.6282], ["H", "1a", 0.4269, 0.2587, 0.8125], ["H", "1a", 0.5263, 0.1711, 0.425], ["H", "1a", 0.5323, 0.5588, 0.9616], ["H", "1a", 0.5201, 0.1448, 0.2097], ["H", "1a", 0.5665, 0.5226, 0.2548], ["H", "1a", 0.5996, 0.3415, 0.7178], ["H", "1a", 0.6265, 0.8686, 0.9586], ["H", "1a", 0.6827, 0.1471, 0.9441], ["H", "1a", 0.7059, 0.9681, 0.2437], ["H", "1a", 0.7725, 0.4216, 0.5399], ["H", "1a", 0.8492, 0.8164, 0.0627], ["H", "1a", 0.8845, 0.4591, 0.4024], ["H", "1a", 0.8681, 0.6263, 0.8117], ["H", "1a", 0.8953, 0.4674, 0.0519], ["H", "1a", 0.9985, 0.5849, 0.5747], ["H", "1a", 0.9816, 0.2451, 0.2817], ["H", "1a", 1.0093, 0.936, 0.5578], ["O", "1a", 0.0815, 0.143, 0.1051], ["O", "1a", 0.1082, 0.8151, 0.4217], ["O", "1a", 0.1912, 0.8972, 0.7737], ["O", "1a", 0.3841, 0.6791, 0.1111], ["O", "1a", 0.4114, 0.1998, 0.3609], ["O", "1a", 0.4191, 0.3561, 0.051], ["O", "1a", 0.5688, 0.0911, 0.1265], ["O", "1a", 0.6555, 0.694, 0.7162], ["O", "1a", 0.726, 0.0899, 0.5039], ["O", "1a", 0.9574, 0.5893, 0.8786], ["N", "1a", 0.346, 0.6621, 0.3273], ["N", "1a", 0.396, 0.757, 0.5646], ["N", "1a", 0.9261, 0.0264, 0.8685], ["N", "1a", 0.9445, 0.9901, 0.6408]], "relaxed_in": "r²SCAN+rVV10", "starting_structure": "a measured one from the Crystallography Open Database"}, "values": {"r²SCAN_gap_without_the_coupling_eV": 3.56, "r²SCAN_gap_with_the_coupling_eV": 3.56, "valence_top_at": "zone-boundary point k = (0, 0.5, −0.5)", "conduction_bottom_at": "zone-boundary point k = (0, 0.5, −0.5)", "valence_spin_splitting_meV": 0, "valence_spin_splitting_coefficient_α_eV_Å": "under 0.05", "conduction_spin_splitting_meV": 0, "conduction_spin_splitting_coefficient_α_eV_Å": "under 0.05"}, "ground_state": {"method": "r²SCAN+rVV10", "program": "dft", "energy_above_hull_meV_per_atom": 185, "magnetic_order": "none"}, "notes_on_the_results": {"notes": ["Without the coupling, neither edge is a threefold level that lies clear of the other bands, so no split-off energy is given.", "Spins at the valence edge: the band's two branches lie within 1 meV of each other. Near the zone-boundary point k = (0, 0.5, −0.5) they have no splitting that is linear in k, or one with a coefficient under 0.05 eV Å.", "Spins at the conduction edge: the band's two branches lie within 1 meV of each other. Near the zone-boundary point k = (0, 0.5, −0.5) they have no splitting that is linear in k, or one with a coefficient under 0.05 eV Å.", "The remaining notes are on the crystal's structure and ground state.", "Its volume ends 6% smaller than in the measured structure from which it began. The calculation leaves out thermal and zero-point expansion."]}, "run_times": {"this_property": ["r²SCAN single point, 2 runs (62 atoms): 9 s (24 k-points) and 22 s (84 k-points) on 16 vCPUs (AMD EPYC).", "r²SCAN single point with band energies, 2 runs (62 atoms, 24 k-points): 16 s (bands at 16 k-points) and 44 s (bands at 82 k-points) on 16 vCPUs (AMD EPYC).", "r²SCAN+SOC single point with band energies (62 atoms, 24 k-points, with a search for the band edges over many further k-points): 1.9 min on 16 vCPUs (AMD EPYC).", "Together these used 55 vCPU-minutes."]}}